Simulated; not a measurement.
{"formula": "V7Au", "space_group": "I4/mmm", "property": "orbital make-up of the electronic states", "method": {"name": "r²SCAN, with Löwdin's projections of the states", "program": "our DFT code", "known_error": "In our tests on 61 crystals, our DFT code and VASP agreed within 0.05 eV on a centre and 1 point on a share nine times in ten, but another choice of orbitals often changes a share by 10 to 60% of itself, and typically moves a centre by 0.1 eV, or by 0.3 for an early metal's d and 0.7 for a metal's p."}, "notes": ["Our DFT code projects the states on free atoms' orbitals, made orthogonal by Löwdin's method, and our own script averages over energy, so counts and shares are approximate.", "A shell's centre is the mean energy of the middle 80% of its filled states, over all its element's atoms, and its marks are the means around their 10% and 90% points. Its count includes its share of the bonds, so a formally empty shell has one too.", "Energies are from the Fermi level, and states are counted down to −12 eV, or −17 for V 3d. A shell may have gaps between its marks, so its centre is a mean and needn't be a level. Weight in a distant band can pull a mark far out, and the centre too.", "Densities of states are of both spins, and are converged to about 5%, except beside narrow peaks and in dips. Those at the Fermi level are averaged over about 0.1 eV, so beside a steep edge they take in its tail.", "The rest of the states lies in shells that aren't named, such as most elements' outer s, or in no orbital, as between the atoms. Most metals' empty p shells aren't projected on, so their neighbours' counts and shares take in part of that weight.", "These states are calculated without spin–orbit coupling, which would split Au 5d."], "caution": "The crystal's structure or ground state is in some doubt; see the notes after the results.", "structure": {"cell": {"a": 4.24, "c": 12.141}, "sites": [["V", "2a", 0, 0, 0], ["V", "4e", 0, 0, 0.2449], ["V", "8g", 0, 0.5, 0.1325], ["Au", "2b", 0, 0, 0.5]], "relaxed_in": "r²SCAN", "starting_structure": "a calculated one from the Alexandria database"}, "values": {"filled_shells": {"V 3d": {"electrons_per_atom": 4.0, "centre_eV": -1.52, "lower_mark_eV": -3.5, "upper_mark_eV": -0.4}, "Au 5d": {"electrons_per_atom": 9.4, "centre_eV": -6.1, "lower_mark_eV": -6.4, "upper_mark_eV": -4.8}}, "states_at_the_fermi_level_per_eV_per_atom": 0.68, "mean_states_per_eV_per_atom_in_ranges_from_the_fermi_level": {"−1.5 to 0 eV": 1.5, "−0.3 to 0 eV": 0.78, "0 to 0.3 eV": 0.92, "0 to 1.5 eV": 0.97}, "shares_at_the_fermi_level_percent": {"V 3d": 84, "Au 5d": 2, "the rest": 13}, "states_at_the_fermi_level_per_eV_per_atom_of_its_element": {"V 3d": 0.66, "Au 5d": 0.13}}, "ground_state": {"method": "r²SCAN", "program": "our DFT code", "energy_above_hull_meV_per_atom": 21, "magnetic_order": "antiferromagnetic", "kind_of_order_is_decided_in_this_method": false}, "notes_on_the_results": {"notes": ["Within 1.5 eV of the Fermi level the density of states, per eV and atom and averaged over about 0.1 eV, is highest (2.16) at −1.30 eV. It stays above half of that from −1.73 to −0.33 eV. Within 1.5 eV of the Fermi level it is lowest (0.49) at +0.80 eV.", "The remaining notes are on the crystal's structure and ground state.", "Another structure of this formula, one built by analogy with a form of V₆AuGa, in space group Pm-3, lies 20 meV per atom below the crystal.", "The magnetic order is undecided, since the lowest states are too close to rank with confidence. DFT often gives a metal weak moments that the real one lacks, so this one's may not be real."]}, "run_times": {"this_property": ["Our DFT code, r²SCAN single point with density of states (8 atoms, 9×9×9 k-mesh, 16×16×16 k-mesh for the density of states, spin-polarised): 90 s on 16 vCPUs (AMD EPYC)."]}}